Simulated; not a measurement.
{"formula": "Rb2NpCl6", "space_group": "Fm-3m", "property": "relaxed structure and formation energy", "method": {"name": "r²SCAN+U (U = 1 eV on Np)", "program": "dft", "known_error": "On 18 oxides and halides of Np and Pu in our tests, each left out of the fit of its elements' energies, it missed measured formation enthalpies by 0.04 eV per atom on average, but, partly against estimated enthalpies, it put some halides 0.05 to 0.27 too low."}, "notes": ["A learned potential took the relaxation's first steps, and DFT finished it. No distortion of lower symmetry was looked for, except any that an order of spins or orbitals brings, so the crystal may be unstable against one.", "The values with spin–orbit coupling rest on a further run, with no atom moved and the spins started along c. All the others leave it out.", "The hull is built from a list of measured and predicted phases of these elements, in the same method. Most of those were relaxed by a learned potential and then loosely by DFT, which in a few left the potential's cell as it was.", "The energies of the metals with a U, and of O₂, F₂ and Cl₂, each have a shift that is fitted to measured formation enthalpies.", "In our tests on halides, partly against estimated enthalpies, the method favoured trivalent Np too much, by up to 0.25 eV per atom, which bears on the energy above the hull.", "The formation energy is relative to bcc Rb, Np's fitted energy and Cl₂'s fitted energy.", "The moments on neptunium are the spins alone, without the orbital moment, which opposes the spin and is usually as large or larger. The real moments on neptunium, and their order, may be quite different, or they may vanish.", "Neptunium has no stable isotope, so this crystal is radioactive.", "The formation energy isn't corrected for spin–orbit coupling.", "In our tests on NpO₂ and PuO₂, the gap in r²SCAN+U was 0.9 to 1.4 eV too narrow (against the measured gaps in McCleskey et al., J. Appl. Phys. 113, 013515, 2013).", "r²SCAN+U can choose the wrong magnetic order, or give one to a crystal that really has none."], "caution": "Some of these results are doubtful; see the notes after them.", "structure": {"cell": {"a": 10.455}, "sites": [["Rb", "8c", 0.25, 0.25, 0.25], ["Np", "4a", 0, 0, 0], ["Cl", "24e", 0.2491, 0, 0]], "relaxed_in": "r²SCAN+U (U = 1 eV on Np)", "before_relaxation": {"source": "a calculated one, made by putting other elements into a structure from the Materials Project or the Crystallography Open Database and relaxing it with the learned potential PET-OMat", "space_group": "Fm-3m", "cell": {"a": 10.682}, "sites": [["Rb", "8c", 0.25, 0.25, 0.25], ["Np", "4a", 0, 0, 0], ["Cl", "24e", 0.2439, 0, 0]]}}, "values": {"formation_energy_eV_per_atom": -2.233, "energy_above_hull_meV_per_atom": 6, "band_gap_eV": 2.41, "gap_is_direct": true, "least_direct_gap_eV": 2.41, "density_g_per_cm3": 3.61, "volume_Å3_per_atom": 31.74, "magnetic_order": "ferromagnetic", "kind_of_order_is_decided_in_this_method": false, "net_moment_μB_per_formula_unit": 3.0, "band_gap_with_spin_orbit_eV": 2.31, "dimensions_of_bonding": 3, "is_polar": false, "nearest_neighbours_Å": {"Np–Cl": 2.6, "Rb–Cl": 3.7}, "neighbours": {"Rb": "12 Cl at 3.70 Å [RbCl₁₂ cuboctahedron]", "Np": "6 Cl at 2.60 Å [NpCl₆ octahedron]", "Cl": "1 Np at 2.60 Å and 4 Rb at 3.70 Å"}, "lowest_mixture_of_other_formulas": [{"formula": "Rb2NpCl5", "space_group": "Pnma", "share_of_atoms": 0.667, "formation_energy_eV_per_atom": -2.394, "structure_is_by_analogy": true}, {"formula": "RbNpCl6", "space_group": "P-31c", "share_of_atoms": 0.222, "formation_energy_eV_per_atom": -1.873, "structure_is_from": "Alexandria"}, {"formula": "RbCl3", "space_group": "Pnma", "share_of_atoms": 0.111, "formation_energy_eV_per_atom": -1.202, "structure_is_by_analogy": true}], "energy_above_that_mixture_meV_per_atom": -87}, "notes_on_the_results": {"notes": ["Another state ties with parallel spins, which are shown by convention.", "The crystal lies 6 meV per atom above another structure of this formula, one from Alexandria in space group P2_1/c. That structure has a formation energy of −2.239 eV per atom and 34.3 Å³ per atom, and is listed with 18 atoms in its primitive cell. On its own mesh of k-points, that structure's gap is 2.5 eV in r²SCAN+U (a full calculation may find another magnetic order, and a gap that differs by about 1 eV).", "The magnetic order is undecided, since the lowest states are too close to rank with confidence. The spins lie 7.4 Å or more apart and hardly couple, so they would be paramagnetic at all but the lowest temperatures.", "The gap depends on the order: in r²SCAN+U and on the same k-points, another state, with opposed spins and no net moment, has a gap that is 0.12 eV wider.", "Occupations of the f shells' natural orbitals, out of 1 for each spin, with U = 1 eV on Np: Np, majority 1.00 × 3, 0.15 × 3, 0.00 and minority 0.10 × 3, 0.03 × 3, 0.00. These 5f orbitals are found without spin–orbit coupling, which would mix them, so the real states are combinations of them.", "The electrons with a U may settle in several states, and this is the lowest that a search found in this cell.", "The band gap is direct, at L. Both edges of the gap belong to the majority spin."]}, "run_times": {"relaxation_and_ground_state": ["r²SCAN+U single point, 11 runs: from 9 s (9 atoms, 3×3×3 k-mesh, light settings) to 33 s (18 atoms, 16 k-points, spin-polarised, light settings) on 4 vCPUs (Intel Xeon), summing to 3.7 min.", "r²SCAN+U single point (18 atoms, 64 k-points, spin-polarised): 9 s on 16 vCPUs (AMD EPYC).", "r²SCAN+U search for the lowest filling of the orbitals, 2 runs (9 atoms, 2×2×2 k-mesh, spin-polarised, light settings): 7 to 70 s each on 4 vCPUs (Intel Xeon).", "r²SCAN+U relaxation (9 atoms, 3×3×3 k-mesh, spin-polarised, 6 steps): 29 s on 4 vCPUs (Intel Xeon).", "r²SCAN+U single point with band energies, 3 runs (9 atoms, spin-polarised): from 16 s (3×3×3 k-mesh, bands at 11 k-points) to 38 s (128 k-points, bands at 20 k-points) on 4 vCPUs (Intel Xeon), summing to 75 s.", "r²SCAN+U+SOC single point with band energies (9 atoms, 3×3×3 k-mesh, bands at 11 k-points): 98 s on 4 vCPUs (Intel Xeon).", "Together these used 36 vCPU-minutes."]}}